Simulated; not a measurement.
{"formula": "Ce(IO3)3", "space_group": "P2_1/c", "property": "refractive index and optical absorption", "method": {"name": "r²SCAN by independent particles, moved to HSE06's gap, without excitons, local fields, phonons or spin–orbit coupling", "program": "dft", "known_error": "We have no test on magnets, and in our tests on 54 other crystals with direct gaps over 1.2 eV, it missed the refractive index measured below the gap by 3% on average."}, "notes": ["Spin–orbit coupling, which is left out, splits a partly filled f shell, and may change the gap and this spectrum markedly.", "The onsets share the error of HSE06's gap. We have no test on such magnets, and in our tests on 44 magnetic insulators of 3d metals HSE06 missed the measured gap by 0.7 eV on average.", "The remaining notes are on the crystal's structure and ground state.", "r²SCAN leaves the 4f electron of trivalent Ce at the Fermi level, which can make an insulator a metal. A partly filled 4f shell has several states in r²SCAN, and a calculation can end in one that is up to 0.1 eV per atom above the lowest.", "r²SCAN can choose the wrong magnetic order, or give one to a crystal that really has none."], "caution": "Some of these results are doubtful; see the notes after them.", "values": {"refractive_index_at_long_wavelengths": 1.92, "electronic_permittivity": 3.7, "refractive_index_at_589_nm": 1.96, "refractive_index_at_589_nm_by_polarisation": {"along b": 1.91, "at 5° from c": 1.95, "nearly perpendicular to the bc plane": 2.01}, "birefringence_at_long_wavelengths": 0.09, "birefringence_at_589_nm": 0.098, "abbe_number": 36, "onset_of_direct_absorption_at_1_per_μm_eV": 3.22, "onset_above_band_gap_eV": 0.07, "onset_of_direct_absorption_at_10_per_μm_eV": 6.43, "direct_absorption_at_589_nm_per_μm": 0, "efficiency_of_an_ideal_solar_cell_0.5_μm_thick_by_direct_absorption_percent": 1.9}, "structure": {"cell": {"a": 8.904, "b": 5.999, "c": 16.895, "beta": 114.64}, "sites": [["Ce", "4e", 0.1388, 0.2341, 0.0993], ["I", "4e", 0.0703, 0.1871, 0.35], ["I", "4e", 0.3601, 0.6387, 0.5226], ["I", "4e", 0.415, 0.5929, 0.8008], ["O", "4e", 0.0613, 0.0488, 0.704], ["O", "4e", 0.0938, 0.0914, 0.4571], ["O", "4e", 0.0939, 0.6097, 0.6703], ["O", "4e", 0.136, 0.6002, 0.4908], ["O", "4e", 0.3321, 0.5912, 0.8822], ["O", "4e", 0.3419, 0.1802, 0.2549], ["O", "4e", 0.3595, 0.0854, 0.9476], ["O", "4e", 0.3724, 0.4968, 0.1331], ["O", "4e", 0.4042, 0.0273, 0.1197]], "relaxed_in": "r²SCAN", "starting_structure": "a measured one from the Crystallography Open Database"}, "ground_state": {"method": "r²SCAN", "program": "dft", "energy_above_hull_meV_per_atom": 19, "magnetic_order": "ferromagnetic", "kind_of_order_is_decided_in_this_method": false}, "notes_on_the_results": {"notes": ["Every transition is moved up by 2.27 eV, which makes the least direct gap 3.15 eV, as in HSE06. That is also its band gap.", "The transition across r²SCAN's least direct gap, at Γ, is forbidden or nearly so: its Kane energy 2|p|²/m is under 0.01 eV. No transition at that point up to 3.0 eV higher has a mean Kane energy of 1 eV.", "Some polarisation reaches 1 per μm at 3.18 eV, and each has done so by 6.05 eV. But they don't all reach it at once until 6.20 eV.", "Up to 10 eV, the mean ε₂, smoothed by 0.1 eV, has a peak of 5.4 at 7.5 eV.", "Sunlight (AM1.5G) offers 1.2 mA/cm² above the band gap of 3.15 eV, of which a film 500 nm thick on a mirror, with no reflection at its front, absorbs 0.7. With only the radiative loss of a perfect absorber with that gap, a film's efficiency would be 1.9%. That is as uncertain as the absorption near the edge.", "The shift exceeds the gap that it corrects, so the strength of the absorption near the edge is uncertain. Where that absorption is strong, the index is uncertain too, even at long wavelengths. In a magnet one shift for all transitions is crude, and those within an ion's own shell, which colour many such crystals, are missing. If p, d or f levels of I form a band edge, spin–orbit coupling mixes them, which can brighten a weak or forbidden transition, though not one that parity forbids, and can shrink the spread between polarisations. r²SCAN misplaces the f levels of Ce, so the transitions from or to them are unreliable.", "The remaining notes are on the crystal's structure and ground state.", "The magnetic order is undecided, since the lowest states are too close to rank with confidence.", "Beside the open 4f shell of trivalent Ce, the gap in r²SCAN usually opens at the 4f levels, and one of this size was typically a third of HSE06's in our tests."]}, "run_times": {"this_property": ["HSE06 single point with band energies (52 atoms, 8 k-points, bands at 4 k-points, spin-polarised): 55 min on 32 vCPUs (AMD EPYC).", "r²SCAN single point with independent-particle optics, with its SCF unconverged, 2 runs (52 atoms, 60 k-points, spin-polarised): 15 min (1 k-point for the optics, 116 empty bands) and 16 min (216 empty bands) on 16 vCPUs (AMD EPYC).", "r²SCAN single point with independent-particle optics, 2 runs (52 atoms, 60 k-points, spin-polarised): 17 min (1 k-point for the optics, 116 empty bands) and 48 min (216 empty bands, k·p interpolation between the k-points) on 32 vCPUs (Intel Xeon).", "Together these used 72 vCPU-hours."]}}